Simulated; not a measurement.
{"material": "amorphous SiO₂/largely crystalline HfO₂ with an oxide layer of 75% Be and 25% Tb", "family": "dipole layers between amorphous silica and largely crystalline hafnia", "design": {"dopant": "Be", "codopant": "Tb", "share": 25}, "added_cations_1e14_per_cm2": {"Be": 5.44, "Tb": 1.81}, "method": "Learned potentials made this structure. NEP89 quenched the two films, and PET-MAD relaxed them, and then, with every mass set to 25 u, melted the middle of the stack at 5000 K, held it at 3200 K for 4.5 ps, cooled it to 1400 K in 9 ps and then to 100 K, and relaxed it. r²SCAN in our DFT code at 500 eV (PAW, Γ point, dipole correction) then relaxed it for up to 12 steps, towards 0.12 eV/Å. Atoms tagged 0 stayed where the potentials put them, and those tagged 2 moved as one body. The undoped stacks' and crystalline oxides' values were calculated beforehand in our DFT code, with the same PAW files. A threshold shift is the vacuum step of a blank, which is the same stack with a layer of HfO₂, less this stack's. The learned potential is poor for open 4f shells, so it melted Y in place of Tb, and only the DFT relaxation tells the two apart. There Tb is trivalent, with its 4f electrons held in the core, so their levels are left out of the gap.", "check_against_measurements": "This method missed its check: for six elements, differences between mean shifts were 0.32 V off, where 0.25 was allowed and predicting no change gives 0.44. That supports a large change's direction, and not its size. The other quantities are unchecked. No measured shift was compared for Be. No measured shift was compared for Tb.", "limits": "There is no silicon channel, gate metal or fixed charge, and the layer was put at the interface by hand. The potentials have no explicit long-range electrostatics. PET-MAD's energies favour large dipoles more than r²SCAN's do, so it probably exaggerates differences between layers. The slab's free faces can set its gap. The melt's height is fixed by an assumed volume for each oxide, which the added thickness mostly repeats.", "note": "This is one small glass. Its step scatters from glass to glass by 0.6 to 1.2 V, depending on the layer, so only the mean of many is a prediction. A state's shares are as our DFT code divides it among the atoms, and another division would give other shares.", "caution": "Some of these results are doubtful; see the notes after them.", "zero_of_the_shifts": "The blank only adds HfO₂ to HfO₂, which should shift nothing, yet its vacuum step lies 0.26 ± 0.05 V from that of the stack with no layer, for an unknown cause. So the zero of these shifts is unsure by about that much, and those from the blank were mostly more negative than the measured ones. This layer's mean shift is negative from the blank and positive from the stack with no layer, so the calculation doesn't show which way it moves a threshold.", "threshold_shift_of_all_cells_V": {"mean": -0.131, "standard_error": 0.073, "cells": 128, "mean_from_the_stack_with_no_layer": 0.133}, "r2SCAN": {"vacuum_step_hafnia_less_silica_eV": -1.824, "slab_gap_eV": 3.415, "highest_filled_state_shares": {"O": 0.94, "Si": 0.04, "Hf": 0.0, "Tb": 0.0, "Be": 0.02}, "lowest_empty_state_shares": {"O": 0.4, "Si": 0.0, "Hf": 0.6, "Tb": 0.0, "Be": 0.0}, "threshold_shift_V": 0.363, "largest_force_left_eV_per_angstrom": 0.098, "dopants": {"Be": {"effective_coordination_number": 3.13, "oxygen_bond_angstrom": 1.57, "share_of_its_oxygens_on_Si": 0.67, "share_of_its_oxygens_on_Hf": 0.44}, "Tb": {"effective_coordination_number": 5.86, "oxygen_bond_angstrom": 2.338, "share_of_its_oxygens_on_Si": 0.5, "share_of_its_oxygens_on_Hf": 0.67}}, "Si_O_Si_bridges": 37, "oxygens_on_one_Si": 23, "O_O_bonds": 0}, "structure_from_the_learned_potentials": {"cell_angstrom": [10.5, 10.5, 28.0], "elements": "O Si O O O O O O O O O O O Si Si Si O O Si Si O O O O Si Si O Si Si O Si O Si O O O O Si O Si Si O O O Si O O O O O Si O O O O O O O Si O Si O Si O O Si Si Si Si O O O Hf O O Hf Hf O O O O O O O O O O O O Hf O O O Hf O Hf O O O O O O Hf O Hf O O Hf Hf Hf O O Hf O O O Hf Hf O O O O Hf O Hf Hf O Hf O Hf O Hf O O Hf Hf O O O Hf O O O Hf Tb O Be O O Tb Be Be O Be O O Be O Be O O", "tags": "01100111000100001100110111110001100100111000001010010110000111100011001111121122222111212221111211212221112211212222112211212122112221122211121211111111111111111", "positions_angstrom": [[9.02, 7.674, 6.022], [6.871, 1.285, 10.394], [3.428, 7.33, 10.613], [6.569, 7.898, 8.632], [5.704, 0.952, 7.674], [0.853, 7.582, 10.797], [6.039, 6.226, 13.793], [2.263, 1.441, 10.098], [7.184, 9.766, 6.084], [5.627, 4.313, 5.456], [6.888, 3.154, 7.341], [10.414, 2.776, 11.953], [9.786, 10.264, 5.982], [10.114, 6.482, 6.36], [3.222, 9.884, 6.302], [6.782, 3.162, 5.713], [7.264, 8.614, 13.905], [2.006, 6.281, 17.792], [4.653, 4.762, 6.722], [9.652, 3.538, 5.997], [5.652, 6.002, 10.278], [8.184, 4.251, 12.142], [3.261, 10.345, 7.854], [5.85, 2.356, 9.736], [5.65, 5.0, 14.713], [2.22, 7.817, 9.763], [1.989, 9.432, 9.69], [0.177, 2.444, 17.791], [9.175, 4.836, 8.619], [6.327, 1.685, 5.222], [5.993, 0.391, 6.15], [7.03, 10.377, 9.657], [0.961, 7.54, 12.515], [0.166, 2.249, 5.855], [3.303, 5.57, 6.298], [6.91, 3.93, 14.609], [5.41, 5.811, 7.688], [2.508, 6.942, 6.714], [2.188, 8.477, 13.086], [3.795, 3.782, 12.735], [7.675, 8.927, 9.279], [2.224, 7.022, 8.307], [3.272, 8.268, 6.222], [9.987, 6.098, 7.952], [8.67, 9.215, 6.513], [1.891, 0.118, 5.681], [8.522, 8.481, 10.59], [4.352, 3.371, 7.558], [3.695, 0.36, 12.864], [10.084, 5.055, 5.55], [0.534, 0.724, 6.385], [9.739, 4.261, 10.007], [1.067, 7.062, 6.003], [1.218, 0.634, 13.719], [4.282, 4.269, 14.208], [8.748, 9.251, 8.134], [8.274, 3.358, 5.141], [9.363, 3.619, 7.58], [5.638, 2.512, 8.147], [3.582, 4.927, 11.695], [3.608, 9.194, 13.506], [7.37, 7.235, 16.319], [9.063, 3.374, 11.175], [4.597, 10.316, 5.582], [0.81, 0.624, 8.014], [6.348, 6.304, 8.888], [5.185, 1.168, 12.865], [6.249, 6.485, 17.217], [2.168, 0.381, 8.904], [7.698, 5.417, 8.883], [4.881, 8.486, 12.923], [5.421, 5.426, 16.278], [1.075, 1.154, 11.708], [5.298, 7.555, 17.929], [7.45, 8.914, 19.169], [2.003, 0.792, 22.426], [7.873, 8.991, 15.754], [0.147, 1.092, 18.76], [3.752, 7.191, 22.858], [3.752, 9.998, 22.799], [7.25, 10.0, 22.806], [7.253, 1.942, 22.857], [3.752, 4.749, 22.804], [6.135, 9.821, 16.628], [7.226, 3.34, 19.28], [5.828, 1.05, 14.328], [8.992, 4.796, 20.85], [0.262, 3.722, 19.179], [9.001, 7.517, 21.043], [9.001, 0.795, 22.429], [5.5, 10.044, 20.845], [3.698, 9.586, 15.065], [3.023, 1.762, 15.387], [0.216, 10.408, 15.429], [9.785, 6.284, 18.07], [2.002, 6.043, 22.431], [0.293, 1.723, 16.212], [8.901, 0.265, 14.452], [8.991, 10.044, 20.845], [0.452, 8.837, 19.128], [7.25, 4.751, 22.812], [5.501, 4.795, 20.85], [5.503, 0.794, 22.43], [4.095, 0.672, 18.037], [4.643, 0.648, 15.97], [3.861, 3.559, 19.154], [3.752, 1.939, 22.856], [0.253, 3.38, 21.331], [5.506, 9.416, 18.575], [2.089, 10.262, 18.717], [2.0, 4.791, 20.848], [1.788, 2.943, 17.558], [3.754, 8.629, 21.328], [2.003, 2.265, 21.039], [5.502, 7.516, 21.045], [1.999, 10.04, 20.843], [2.149, 4.585, 18.728], [8.577, 0.1, 18.886], [0.25, 9.999, 22.796], [0.253, 7.191, 22.856], [7.081, 5.636, 18.29], [8.812, 0.042, 16.932], [0.253, 8.628, 21.327], [1.536, 4.037, 15.26], [7.252, 3.385, 21.334], [8.739, 4.748, 18.722], [7.254, 7.193, 22.859], [3.753, 3.38, 21.33], [6.761, 0.819, 18.907], [5.589, 2.45, 18.602], [0.254, 1.94, 22.856], [9.001, 6.045, 22.434], [5.504, 2.267, 21.045], [9.354, 3.679, 14.381], [0.647, 4.154, 13.632], [5.503, 6.044, 22.434], [9.002, 2.268, 21.042], [0.251, 4.749, 22.802], [3.557, 8.984, 19.23], [0.538, 7.64, 17.506], [5.948, 2.255, 16.706], [2.002, 7.514, 21.041], [9.977, 8.464, 15.88], [7.252, 8.634, 21.331], [8.059, 2.231, 15.619], [2.372, 2.849, 12.961], [2.544, 1.487, 13.947], [6.404, 0.692, 11.87], [0.899, 6.04, 13.079], [8.35, 9.8, 12.531], [6.028, 7.687, 13.521], [10.085, 8.701, 10.98], [10.069, 8.348, 12.684], [4.276, 6.086, 10.906], [8.283, 2.036, 10.629], [10.278, 10.348, 11.201], [8.088, 4.212, 13.638], [4.85, 2.619, 12.299], [1.961, 2.771, 15.984], [9.173, 3.132, 17.432], [1.535, 9.648, 16.923]]}, "structure_after_r2SCAN": {"cell_angstrom": [10.5, 10.5, 28.0], "elements": "O Si O O O O O O O O O O O Si Si Si O O Si Si O O O O Si Si O Si Si O Si O Si O O O O Si O Si Si O O O Si O O O O O Si O O O O O O O Si O Si O Si O O Si Si Si Si O O O Hf O O Hf Hf O O O O O O O O O O O O Hf O O O Hf O Hf O O O O O O Hf O Hf O O Hf Hf Hf O O Hf O O O Hf Hf O O O O Hf O Hf Hf O Hf O Hf O Hf O O Hf Hf O O O Hf O O O Hf Tb O Be O O Tb Be Be O Be O O Be O Be O O", "tags": "01100111000100001100110111110001100100111000001010010110000111100011001111121122222111212221111211212221112211212222112211212122112221122211121211111111111111111", "positions_angstrom": [[9.02, 7.674, 6.022], [6.85, 1.269, 10.411], [3.402, 7.317, 10.637], [6.569, 7.898, 8.632], [5.704, 0.952, 7.674], [0.841, 7.588, 10.814], [6.035, 6.234, 13.817], [2.279, 1.423, 10.116], [7.184, 9.766, 6.084], [5.627, 4.313, 5.456], [6.888, 3.154, 7.341], [10.427, 2.744, 11.957], [9.786, 10.264, 5.982], [10.114, 6.482, 6.36], [3.222, 9.884, 6.302], [6.782, 3.162, 5.713], [7.231, 8.635, 13.939], [1.941, 6.266, 17.914], [4.653, 4.762, 6.722], [9.652, 3.538, 5.997], [5.637, 6.007, 10.272], [8.185, 4.195, 12.171], [3.261, 10.345, 7.854], [5.854, 2.354, 9.741], [5.639, 5.005, 14.728], [2.209, 7.811, 9.767], [1.984, 9.424, 9.682], [0.136, 2.43, 17.882], [9.175, 4.836, 8.619], [6.327, 1.685, 5.222], [5.993, 0.391, 6.15], [7.015, 10.364, 9.674], [0.942, 7.531, 12.529], [0.166, 2.249, 5.855], [3.303, 5.57, 6.298], [6.891, 3.925, 14.648], [5.41, 5.811, 7.688], [2.508, 6.942, 6.714], [2.155, 8.479, 13.119], [3.782, 3.781, 12.756], [7.678, 8.923, 9.281], [2.224, 7.022, 8.307], [3.272, 8.268, 6.222], [9.987, 6.098, 7.952], [8.67, 9.215, 6.513], [1.891, 0.118, 5.681], [8.528, 8.493, 10.596], [4.352, 3.371, 7.558], [3.659, 0.344, 12.862], [10.084, 5.055, 5.55], [0.534, 0.724, 6.385], [9.713, 4.233, 10.011], [1.067, 7.062, 6.003], [1.188, 0.653, 13.798], [4.27, 4.276, 14.222], [8.748, 9.251, 8.134], [8.274, 3.358, 5.141], [9.363, 3.619, 7.58], [5.638, 2.512, 8.147], [3.579, 4.91, 11.699], [3.575, 9.203, 13.534], [7.339, 7.242, 16.374], [9.068, 3.336, 11.188], [4.597, 10.316, 5.582], [0.81, 0.624, 8.014], [6.348, 6.304, 8.888], [5.147, 1.15, 12.89], [6.217, 6.467, 17.246], [2.168, 0.381, 8.904], [7.698, 5.417, 8.883], [4.848, 8.484, 12.969], [5.378, 5.442, 16.284], [1.124, 1.132, 11.746], [5.275, 7.53, 17.991], [7.397, 8.897, 19.264], [1.945, 0.775, 22.527], [7.829, 8.997, 15.799], [0.118, 1.081, 18.855], [3.694, 7.174, 22.958], [3.694, 9.98, 22.899], [7.193, 9.982, 22.907], [7.196, 1.924, 22.957], [3.694, 4.731, 22.904], [6.083, 9.808, 16.691], [7.182, 3.309, 19.379], [5.774, 1.036, 14.363], [8.934, 4.778, 20.951], [0.214, 3.696, 19.281], [8.943, 7.499, 21.143], [8.943, 0.777, 22.529], [5.443, 10.026, 20.946], [3.65, 9.615, 15.091], [2.984, 1.788, 15.458], [0.201, 10.39, 15.508], [9.715, 6.284, 18.188], [1.944, 6.025, 22.531], [0.236, 1.696, 16.307], [8.887, 0.242, 14.526], [8.933, 10.026, 20.945], [0.405, 8.806, 19.219], [7.192, 4.733, 22.912], [5.443, 4.777, 20.95], [5.445, 0.776, 22.531], [4.043, 0.646, 18.095], [4.614, 0.65, 16.03], [3.799, 3.522, 19.252], [3.694, 1.922, 22.957], [0.195, 3.362, 21.431], [5.458, 9.385, 18.639], [2.044, 10.227, 18.81], [1.942, 4.773, 20.949], [1.716, 2.979, 17.61], [3.696, 8.611, 21.428], [1.945, 2.247, 21.14], [5.444, 7.498, 21.146], [1.942, 10.022, 20.944], [2.099, 4.571, 18.835], [8.523, 0.076, 18.977], [0.192, 9.981, 22.897], [0.195, 7.174, 22.957], [7.033, 5.563, 18.291], [8.756, 0.024, 17.025], [0.195, 8.61, 21.427], [1.468, 4.023, 15.275], [7.194, 3.367, 21.434], [8.689, 4.723, 18.818], [7.196, 7.175, 22.96], [3.695, 3.362, 21.431], [6.705, 0.791, 18.989], [5.544, 2.43, 18.683], [0.196, 1.922, 22.956], [8.943, 6.028, 22.534], [5.447, 2.249, 21.145], [9.335, 3.609, 14.401], [0.611, 4.138, 13.635], [5.445, 6.026, 22.535], [8.944, 2.25, 21.143], [0.193, 4.732, 22.902], [3.513, 8.966, 19.326], [0.475, 7.613, 17.59], [5.915, 2.239, 16.789], [1.944, 7.496, 21.142], [9.924, 8.461, 15.955], [7.194, 8.616, 21.431], [8.057, 2.21, 15.69], [2.356, 2.85, 13.003], [2.485, 1.53, 14.027], [6.36, 0.674, 11.886], [0.88, 6.03, 13.096], [8.34, 9.825, 12.556], [6.012, 7.696, 13.549], [10.079, 8.699, 11.01], [10.046, 8.337, 12.7], [4.263, 6.075, 10.906], [8.278, 1.984, 10.682], [10.316, 10.345, 11.249], [8.071, 4.145, 13.667], [4.826, 2.605, 12.332], [1.918, 2.794, 16.044], [9.142, 3.126, 17.516], [1.496, 9.619, 17.016]]}, "notes_on_the_results": {"known_limit": "Where our DFT code holds a lanthanide's 4f shell in the core, it uses pslibrary's PAW files with an added f projector. That projector was set by agreement with VASP, so a repeat in VASP isn't wholly independent. "}, "run_times": ["melt and quench of 2 cells with the learned potential PET-MAD, 64 runs (161 atoms): 2,638 to 6,477 s each on 4 vCPUs (AMD EPYC, Intel Xeon).", "r²SCAN relaxation in our DFT code, 128 runs (161 atoms): 132 to 972 s each on 16 vCPUs (AMD EPYC, Intel Xeon).", "HSE06 single point in our DFT code, 4 runs (161 atoms): 801 to 875 s each on 16 vCPUs (AMD EPYC, Intel Xeon)."]}